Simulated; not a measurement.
{"formula": "ZnSc6Se5", "space_group": "C2/m", "property": "electric field gradients and quadrupole couplings", "method": {"name": "r²SCAN", "program": "dft", "known_error": "In our tests on 74 crystals, 83 quadrupole couplings of various elements lay typically 10% from the measured ones, and within 25% four times in five, though small ones can be far off."}, "notes": ["The gradients are for atoms at rest. Vzz is the tensor's principal value of largest size. A coupling is the size of eQVzz/h, for the isotope's tabulated quadrupole moment Q (Stone, IAEA, INDC(NDS)-0833, 2021). A site's number counts its element's sites in the structure's order."], "caution": "Some of these results are doubtful; see the notes after them.", "values": {"sites": {"Zn": {"Vzz_1e21_V_per_m2": 0.41, "asymmetry": 0.74, "isotope": "67Zn", "quadrupole_coupling_size_MHz": 1.21, "highest_NQR_line_MHz": 0.334}, "Sc1": {"Vzz_1e21_V_per_m2": -2.14, "asymmetry": 0.04, "Vzz_axis": "along its bonds to Se and Zn", "isotope": "45Sc", "quadrupole_coupling_size_MHz": 11.4, "highest_NQR_line_MHz": 2.44}, "Sc2": {"Vzz_1e21_V_per_m2": -2.24, "asymmetry": 0.0, "Vzz_axis": "along its bonds to Se and Zn", "isotope": "45Sc", "quadrupole_coupling_size_MHz": 11.9, "highest_NQR_line_MHz": 2.55}, "Se1": {"Vzz_1e21_V_per_m2": 3.61, "asymmetry": 0.01}, "Se2": {"Vzz_1e21_V_per_m2": 0.18, "asymmetry": 0.5}, "Se3": {"Vzz_1e21_V_per_m2": -1.92, "asymmetry": 0.03}}}, "structure": {"cell": {"a": 6.699, "b": 11.595, "c": 6.707, "beta": 109.48}, "sites": [["Zn", "2a", 0, 0, 0], ["Sc", "4i", 0.2396, 0, 0.7582], ["Sc", "8j", 0.2403, 0.1603, 0.2411], ["Se", "2d", 0, 0.5, 0.5], ["Se", "4g", 0, 0.3341, 0], ["Se", "4h", 0, 0.1708, 0.5]], "relaxed_in": "r²SCAN", "starting_structure": "a calculated one from the Alexandria database"}, "ground_state": {"method": "r²SCAN", "program": "dft", "energy_above_hull_meV_per_atom": 12, "magnetic_order": "none"}, "notes_on_the_results": {"notes": ["At Zn, Se1, Se2 and Se3, a coarser mesh of k-points may change the gradient by up to a quarter, or by 0.04 × 10²¹ V/m² where it is small."]}, "run_times": {"this_property": ["r²SCAN single point with electric field gradients, 2 runs (12 atoms): 19 s (448 k-points) and 26 s (768 k-points) on 16 vCPUs (AMD EPYC)."]}}